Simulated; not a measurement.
{"formula": "Cs2AgSnBr5", "space_group": "Cmc2_1", "property": "electric field gradients and quadrupole couplings", "method": {"name": "r²SCAN+rVV10", "program": "dft", "known_error": "In our tests on 74 crystals, 83 quadrupole couplings of various elements lay typically 10% from the measured ones, and within 25% four times in five, though small ones can be far off."}, "notes": ["The gradients are for atoms at rest. Vzz is the tensor's principal value of largest size. A coupling is the size of eQVzz/h, for the isotope's tabulated quadrupole moment Q (Stone, IAEA, INDC(NDS)-0833, 2021). A site's number counts its element's sites in the structure's order.", "Spin–orbit coupling is left out, which can move the gradients at and beside Sn. In our tests it moved some heavy elements' by next to nothing, and Bi's in Bi₂Se₃ by over half.", "The remaining notes are on the crystal's structure and ground state.", "r²SCAN+rVV10 puts Cu's and Ag's filled d levels too high, so such a compound's gap is typically 1 to 2 eV too narrow, and can close."], "values": {"sites": {"Cs1": {"Vzz_1e21_V_per_m2": -6.27, "asymmetry": 0.09, "isotope": "133Cs", "quadrupole_coupling_size_MHz": 0.52, "highest_NQR_line_MHz": 0.111}, "Cs2": {"Vzz_1e21_V_per_m2": -3.32, "asymmetry": 0.47, "isotope": "133Cs", "quadrupole_coupling_size_MHz": 0.275, "highest_NQR_line_MHz": 0.058}, "Ag": {"Vzz_1e21_V_per_m2": 9.65, "asymmetry": 0.28}, "Sn": {"Vzz_1e21_V_per_m2": -7.3, "asymmetry": 0.41}, "Br1": {"Vzz_1e21_V_per_m2": 11.8, "asymmetry": 0.63, "Vzz_axis": "along a", "isotope": "79Br", "quadrupole_coupling_size_MHz": 87.8, "highest_NQR_line_MHz": 46.8}, "Br2": {"Vzz_1e21_V_per_m2": -14.9, "asymmetry": 0.59, "Vzz_axis": "along b", "isotope": "79Br", "quadrupole_coupling_size_MHz": 111, "highest_NQR_line_MHz": 58.7}, "Br3": {"Vzz_1e21_V_per_m2": -7.2, "asymmetry": 0.35, "Vzz_axis": "at 35° to its shortest bond (to Ag)", "isotope": "79Br", "quadrupole_coupling_size_MHz": 53.7, "highest_NQR_line_MHz": 27.4}, "Br4": {"Vzz_1e21_V_per_m2": 18.9, "asymmetry": 0.18, "Vzz_axis": "along b (towards a neighbouring Sn)", "isotope": "79Br", "quadrupole_coupling_size_MHz": 141, "highest_NQR_line_MHz": 70.8}, "Br5": {"Vzz_1e21_V_per_m2": 15.2, "asymmetry": 0.16, "Vzz_axis": "towards a neighbouring Ag", "isotope": "79Br", "quadrupole_coupling_size_MHz": 113, "highest_NQR_line_MHz": 56.9}}}, "structure": {"cell": {"a": 4.547, "b": 20.302, "c": 14.141}, "sites": [["Cs", "4a", 0, 0.1099, 0], ["Cs", "4a", 0, 0.1283, 0.3823], ["Ag", "4a", 0, 0.4427, 0.2308], ["Sn", "4a", 0, 0.2053, 0.6781], ["Br", "4a", 0, 0.0509, 0.6315], ["Br", "4a", 0, 0.2859, 0.041], ["Br", "4a", 0, 0.3071, 0.3223], ["Br", "4a", 0, 0.342, 0.6889], ["Br", "4a", 0, 0.4996, 0.3972]], "relaxed_in": "r²SCAN+rVV10", "starting_structure": "a calculated one from the Alexandria database"}, "ground_state": {"method": "r²SCAN+rVV10", "program": "dft", "energy_above_hull_meV_per_atom": 45, "magnetic_order": "none"}, "notes_on_the_results": {"notes": ["By Löwdin's projections, Br2's p orbital along the axis of Vzz holds 1.87 electrons, and the two across it 1.74 each on average; Br4's p orbital along the axis of Vzz holds 1.67 electrons, and the two across it 1.84 each on average; Br5's p orbital along the axis of Vzz holds 1.78 electrons, and the two across it 1.83 each on average. These counts move charge from anions to cations, so they compare only between sites with like neighbours, and to about 0.03 electron. In our tests an imbalance of under 0.2 electron followed the gradient poorly."]}, "run_times": {"this_property": ["r²SCAN+rVV10 single point with electric field gradients (18 atoms, 81 k-points): 33 s on 16 vCPUs (Intel Xeon).", "r²SCAN+rVV10 single point (18 atoms, 81 k-points): 34 s on 16 vCPUs (Intel Xeon).", "Together these used 18 vCPU-minutes."]}}